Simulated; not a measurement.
{"property": "capture of carriers at a defect's level", "host": "wurtzite GaN", "formula": "GaN", "space_group": "P6_3mc", "defect": "Ca on a site of Ga next to P on a site of N", "symbol": "Ca_Ga–P_N", "level": "(+1/0)", "method": "Every value is calculated by DFT, and not measured, in our plane-wave PAW DFT code. Each is under its method's name: the screened hybrid HSE06; DD-r²SCAN, which is r²SCAN with a share of 1/ε∞ = 0.184 of unscreened exact exchange; the middle-range hybrid HISS; or plain r²SCAN, whose gap is too narrow. The cell has 156 sites, on r²SCAN's lattice, with one mean-value k-point and smooth cutoffs centred on 480 eV (HSE06 and HISS) and 510 eV (DD-r²SCAN and r²SCAN). Each charge's start came from a search of many sites, shapes and spins in r²SCAN and HSE06, on an earlier build. HSE06 relaxed those starts. To find two states that a downhill path joins, one charge's structure is then given the other charge and relaxed. Each method relaxed both states at those spins, and followed each along the line through the minima, with closed shells kept unpolarised. Lower electronic states were searched for at both minima's structures, and not at the other points. The points take a looser SCF tolerance than the default, which moved a test's energy by under 0.2 meV. Where the carrier leaves its orbital on the defect, the difference of the two curves is extended as a straight line. Levels have Kumagai and Oba's correction (Phys. Rev. B 89, 195205), and count from that method's own band edges. The ions beyond the cell are added, as a second vibration that a point charge displaces, to the relaxation energies, Huang–Rhys factors, light, barriers and cross-sections. Cross-sections follow Alkauskas, Yan and Van de Walle (Phys. Rev. B 90, 075202), on each method's anharmonic curves. All take HSE06's electron–phonon coupling with the bands within 26 meV of the edge, uncorrected for the cell's charge, and a point charge's Sommerfeld factor at HSE06's harmonic mean mass. That analysis is by our own code. There is no spin–orbit coupling, dispersion term, vibrational entropy or narrowing of the gap by vibrations.", "lab_check": {"result": "This kind missed most of the marks that were set before it was compared with measurements. Only its levels passed. The figures are HSE06's, mostly for Si, Ge and GaN, and no gate oxide or silicon nitride was checked.", "levels": "Passed in HSE06 and DD-r²SCAN, and missed in the other two. 55 of 57 were found, and missed by 0.13 eV on average (10% of the gap), and by up to 0.67. DD-r²SCAN's missed by 0.13, HISS's by 0.18 and r²SCAN's by 0.28. Differences within a host missed by 0.14 eV, which is 90% of their mean size, though those over 0.2 eV had the right sign in 93% of pairs. The only three in oxides (Ga₂O₃ and ZnO) were all about 0.4 eV too shallow (34 to 71% of their depth). HSE06's gaps of GaN and AlN are 8% too narrow, and the other hybrids' 5 to 16% too wide. Oxides' gaps may be further off.", "relaxation_energies": "Missed. 20 were too large by 0.17 eV on average (53% of the measured mean), as an offset and not a factor, and the other hybrids' were larger still. In GaN about 0.07 eV of that comes from how the measured ones are defined. Changes within a host were good to 28%, and those over 0.1 eV had the right sign in 96% of pairs. Ten phonon energies were 37% too low, largely as they leave out the ions beyond the cell.", "light": "Missed. All 16 energies were too low, by 0.45 eV on average (17%; DD-r²SCAN's missed by 12% and HISS's by 11%) and by up to 1.3 in ZnO, though changes over 0.2 eV within a host all had the right sign. Ten widths in GaN were within 11% on average, but their order was unreliable.", "cross_sections": "Missed badly. 30 of 44 got a value. The 16 that release under three times their relaxation energy were off by a median factor of 10, and by up to 10⁵. The other 14 were off by a median factor of about 6,000, and by up to 10¹⁰ or more, nearly all too low, as were all 7 at attractive centres.", "barriers": "Missed. The cross-sections' own had a value for only 11, which missed by 0.02 eV on average, or as much as their size. Of the 16 classical barriers on the curves, 8 were under 0.1 eV, and the rest were 0.12 to 2.3 eV. So a high barrier or a small cross-section here doesn't show that the real capture is slow."}, "known_error": "A random sample, of 69 levels of 25 defects, was repeated in HSE06 in a cell about twice as large, at one k-point. In gaps over 2 eV the levels moved by 0.3% of the gap on average, the relaxation energies by 1.5% of their mean and the barriers by 5% of theirs. In narrower gaps those were 1.3%, 7% and 27%, the last mostly in a few cases. Cross-sections typically moved under twofold, but at worst by over 10⁵ (in Ge). By the later, fuller set of those repeats, about one in nine distances between the minima, and one in seven Huang–Rhys factors, moved by 10% or more. Searching 26 crossings in all coordinates changed their barriers by about 20% of their mean, and lowered 5 by over 0.1 eV. In a small cell, VASP's HSE06 repeated 172 sums of the two relaxation energies to 0.3% of their mean in the wider gaps, and to 0.5% in the narrower. In one more it ended in another electronic state, and was 55% higher. A barrier that rests on an extended curve is rough. Searching 61 defects again, with three times the random moves, found a lower state at 7 of their 183 stable charges (4%).", "definitions": "Q is the mass-weighted distance along the straight line from the higher charge's minimum (x = 0) to the lower's (x = 1). A charge's relaxation energy is its energy at the other's structure above its own minimum. Its phonon energy is from the cell's curvature along Q about that minimum, and its Huang–Rhys factor counts the phonons in its relaxation. A barrier on the curves is the least classical energy at which the two states meet, with the carrier at its band's edge. Tunnelling or a crossing off the line can make a real activation energy far lower, and a repulsive centre's field adds to it. Marcus's is (released − λ)²/4λ, for the mean relaxation energy λ, where the two are within twofold. A capture is inverted if it releases more than the final charge's relaxation energy. Light's energies are vertical ones, between the level and that band's edge. They're given where they lie in the gap and both charges keep the carrier on the defect, and don't show that it glows. A width is at half height, for a Gaussian. It takes one vibration along the line for all those in the cell, and so is narrower than they would give wherever soft and stiff ones both take part. A cross-section is for direct capture by many phonons alone, into one final structure, and is the coefficient over √(3kT/m), with the density-of-states mass. It leaves out capture through excited or hydrogen-like states, other vibrations, Auger capture and light, so a real one can be far larger. The carrier is taken to be in its band, though many oxides trap holes by themselves. A host's atom between the sites, with an empty site beside it, has sometimes just swung aside by about 1 Å, with its bonds whole. A small v is a vacancy.", "notes_with_values_in_HSE06_unless_they_name_another_method": ["Some of these results are doubtful; see the notes after them."], "band_gap_eV": {"HSE06": 3.21, "DD-r²SCAN": 3.69, "HISS": 4.06, "r²SCAN": 2.36}, "level_above_valence_band_eV": {"HSE06": 0.78, "DD-r²SCAN": 0.8, "HISS": 0.96, "r²SCAN": 0.08}, "distance_between_the_minima_u½Å": {"HSE06": 12.96, "DD-r²SCAN": 12.91, "HISS": 12.8, "r²SCAN": 13.06}, "longest_move_of_an_atom_Å": {"HSE06": 1.02, "DD-r²SCAN": 1.02, "HISS": 1.03, "r²SCAN": 1.04}, "part_of_each_relaxation_energy_from_ions_beyond_the_cell_eV": 0.14, "states": [{"charge": 1, "net_spin_μB": 0, "structure_in_HSE06": "One Ga lies between the sites, with 3 N at 1.87 to 2.15 Å, 1 P at 2.18 Å and 2 Ga at 2.58 to 2.59 Å. One Ca lies on a 4-fold site of Ga, with 3 N at 2.19 to 2.30 Å and 1 P at 2.78 Å. One P lies between the sites, with 1 N at 1.78 Å and 4 Ga at 2.18 to 2.60 Å. A 4-fold site of N is empty, 2.41 Å from the Ga, 1.73 Å from the Ca and 1.13 Å from the P. A 4-fold site of Ga is empty, 1.09 Å from the Ga, 3.07 Å from the Ca and 1.27 Å from the P. The two empty sites are 1.95 Å apart.", "relaxation_energy_eV": {"HSE06": 1.22, "DD-r²SCAN": 1.14, "HISS": 1.5, "r²SCAN": 0.55}, "phonon_energy_meV": {"HSE06": 34, "DD-r²SCAN": 34, "HISS": 35, "r²SCAN": 33}, "Huang_Rhys_factor": {"HSE06": 33.0, "DD-r²SCAN": 31.0, "HISS": 40.0, "r²SCAN": 14.0}}, {"charge": 0, "net_spin_μB": 1, "structure_in_HSE06": "One Ca lies 0.53 Å from a 4-fold site of Ga, with 4 N at 2.18 to 2.58 Å and 1 P at 2.61 Å. One P lies on a 4-fold site of N, with 3 Ga at 2.23 Å and 1 Ca at 2.61 Å. Those two atoms are 2.61 Å apart.", "relaxation_is_a_rough_one_from_an_extended_curve_in": "r²SCAN", "relaxation_energy_eV": {"HSE06": 2.72, "DD-r²SCAN": 2.94, "HISS": 3.12, "r²SCAN": 2.82}, "phonon_energy_meV": {"HSE06": 25, "DD-r²SCAN": 26, "HISS": 27, "r²SCAN": 25}, "Huang_Rhys_factor": {"HSE06": 100.0, "DD-r²SCAN": 110.0, "HISS": 110.0, "r²SCAN": 110.0}}], "electron_capture": {"reaction": "Ca_Ga–P_N(+1) + e⁻ → Ca_Ga–P_N(0)", "centre": "attractive", "energy_released_eV": {"HSE06": 2.43, "DD-r²SCAN": 2.89, "HISS": 3.1, "r²SCAN": 2.28}, "barrier_rests_on_an_extended_curve_in": "HSE06 and r²SCAN", "barrier_on_the_curves_eV": {"HSE06": 0.07, "DD-r²SCAN": 0.0, "HISS": 0.0}, "doubts_on_the_cross_section": "In HSE06 and r²SCAN the curves cross close to the minimum at which the coupling was taken, where a coupling that is linear in the move vanishes, so the cross-section may be off tenfold or more, mostly by being too small. The coupling was taken at a minimum beyond the stretch over which the curves follow one orbital, so it may be another orbital's. An attractive centre often captures much faster through its hydrogen-like states.", "direct_multiphonon_cross_section_at_300_K_cm²": {"HSE06": 2e-15, "r²SCAN": 2.8e-16}, "in_HSE06": {"coupling_eV_per_u½Å": 0.061, "coupling_taken_at": "Ca_Ga–P_N(+1)", "Sommerfeld_factor_at_300_K": 7.4, "coefficient_at_300_K_cm³_per_s": 5.3e-08, "cross_section_cm²": {"150 K": 1.2e-15, "450 K": 2.4e-15}, "its_activation_energy_near_300_K_eV": 0.02}}, "hole_capture": {"reaction": "Ca_Ga–P_N(0) + h⁺ → Ca_Ga–P_N(+1)", "centre": "neutral", "energy_released_eV": {"HSE06": 0.78, "DD-r²SCAN": 0.8, "HISS": 0.96, "r²SCAN": 0.08}, "barrier_rests_on_an_extended_curve_in": "r²SCAN", "doubts_on_the_cross_section": "The coupling along the line is very weak, as it is where symmetry forbids it, so other vibrations, or a band just past the edge, may carry the capture. The coupling was taken at a minimum beyond the stretch over which the curves follow one orbital, so it may be another orbital's.", "direct_multiphonon_cross_section_at_300_K_cm²": {"HSE06": 1.7e-20, "DD-r²SCAN": 3.3e-18, "HISS": 1.9e-22, "r²SCAN": 8.8e-24}, "its_range_among_the_hybrids_in_decades": 4.2, "in_HSE06": {"coupling_eV_per_u½Å": 0.0013, "coupling_taken_at": "Ca_Ga–P_N(+1)", "Sommerfeld_factor_at_300_K": 1.0, "coefficient_at_300_K_cm³_per_s": 1.7e-13, "cross_section_cm²": {"150 K": "under 1e-24", "450 K": 4.9e-19}, "its_activation_energy_near_300_K_eV": 0.26}}, "agreement_between_methods": {"the_level_lies": {"in the gap's lower half": "HSE06, DD-r²SCAN, HISS and r²SCAN"}, "the_lower_barrier_on_the_curves_is": {"the electron's": "HSE06, DD-r²SCAN, HISS and r²SCAN"}, "the_electron's_capture_is": {"not inverted": "HSE06, DD-r²SCAN, HISS and r²SCAN"}, "the_hole's_capture_is": {"not inverted": "HSE06, DD-r²SCAN, HISS and r²SCAN"}, "range_of_λ_among_the_hybrids_as_percent_of_its_mean": 16}, "atoms_in_HSE06": {"orbital_that_takes_the_carrier": "By Löwdin's projections at x = 0.44 and one k-point, which can make like atoms differ, it has 43% on P1 (mostly p) and 29% on N1 (mostly p), and 3% on the half of the atoms that is furthest from the defect.", "bonds_and_near_distances_that_change_most_Å_from_+1_to_0": ["N1–P1 1.781 → 3.127", "N4–Ga1 2.152 → 3.379", "Ga1–N1 2.909 → 1.952", "N9–Ca1 3.384 → 2.584", "Ga5–Ga1 2.586 → 3.180", "Ga4–Ga1 2.584 → 3.178"], "columns": "atom | place at x = 0, in Å from the defect's middle | move to x = 1, in Å | moments at x = 0 and 1, in μB | Bader charges likewise", "nearest_atoms": ["Ca1 | 0.00 -1.06 -1.64 | 0.00 0.12 -0.75 | 0.00 0.10 | 1.45 1.41", "P1 | 0.00 -0.34 1.04 | 0.00 -0.60 -0.82 | 0.00 0.54 | -0.16 -0.91", "Ga1 | 0.00 1.45 -0.21 | 0.00 -0.23 0.99 | 0.00 0.02 | 1.45 1.54", "N1 | 0.00 0.58 2.56 | 0.00 0.36 0.15 | 0.00 0.05 | -1.76 -1.66", "N2 | 1.77 2.02 -0.05 | -0.12 -0.11 0.14 | 0.00 0.00 | -1.68 -1.68", "N3 | -1.77 2.02 -0.05 | 0.13 -0.11 0.14 | 0.00 0.00 | -1.68 -1.68", "N4 | 0.00 1.14 -2.34 | 0.01 0.10 -0.25 | 0.00 0.01 | -1.76 -1.74", "Ga2 | 1.78 -1.88 0.90 | 0.09 -0.12 -0.12 | 0.00 0.02 | 1.50 1.53", "Ga3 | -1.79 -1.89 0.90 | -0.09 -0.12 -0.12 | 0.00 0.02 | 1.50 1.53", "N5 | 1.78 -1.95 -2.56 | 0.11 -0.07 -0.04 | 0.00 0.01 | -1.74 -1.74", "N6 | -1.78 -1.95 -2.55 | -0.10 -0.06 -0.05 | 0.00 0.01 | -1.74 -1.74", "Ga4 | -1.77 1.96 -2.02 | 0.17 -0.06 0.15 | 0.00 0.00 | 1.68 1.69", "Ga5 | 1.78 1.95 -2.02 | -0.16 -0.06 0.15 | 0.00 0.00 | 1.68 1.69", "N7 | 1.65 -1.95 2.83 | -0.02 0.08 -0.11 | 0.00 0.06 | -1.68 -1.66", "N8 | -1.66 -1.95 2.83 | 0.02 0.07 -0.12 | 0.00 0.05 | -1.68 -1.66", "N9 | 0.01 -0.92 -5.02 | 0.00 -0.01 0.05 | 0.00 0.01 | -1.68 -1.70"]}, "curves_in_HSE06": {"columns": "x | Q in u½Å | the cell's energy in eV above its own minimum, of Ca_Ga–P_N(+1) | of Ca_Ga–P_N(0). Brackets mark a point that the curve leaves out, as one charge's electrons are changing their state there or before it, and a dash one that wasn't obtained.", "points": ["-0.27 | -3.46 | 2.661 | –", "-0.21 | -2.74 | 1.449 | –", "-0.15 | -1.94 | 0.631 | (3.444)", "-0.10 | -1.31 | 0.258 | (3.040)", "0.00 | 0.00 | 0.000 | (2.577)", "0.11 | 1.44 | 0.193 | 2.311", "0.22 | 2.88 | 0.597 | 2.121", "0.33 | 4.32 | 1.020 | 1.918", "0.44 | 5.76 | 1.339 | 1.653", "0.56 | 7.20 | 1.492 | 1.307", "0.67 | 8.64 | 1.470 | 0.898", "0.78 | 10.08 | 1.321 | 0.478", "0.89 | 11.52 | 1.145 | 0.140", "1.00 | 12.96 | 1.081 | 0.000", "1.12 | 14.46 | 1.288 | 0.195", "1.20 | 15.54 | 1.689 | 0.625", "1.29 | 16.71 | (2.420) | 1.426", "1.38 | 17.86 | (3.513) | 2.631"]}, "host_crystal": {"primitive_cell_Å": ["3.1839 0.0000 0.0000", "-1.5920 2.7574 0.0000", "0.0000 0.0000 5.1846"], "supercell_matrix": [[3, -1, 1], [-2, -3, 2], [1, -2, -2]], "nearest_image_Å": 12.6, "means_over_directions_in_r²SCAN": {"optical_permittivity": 5.43, "static_permittivity": 9.95, "mean_longitudinal_optical_phonon_meV": 91}, "masses_of_one_band_and_valley_in_HSE06": {"electron": {"density_of_states": 0.2, "harmonic_mean": 0.2}, "hole": {"density_of_states": 1.4, "harmonic_mean": 0.51}}}, "notes_on_the_results": {"notes_with_values_in_HSE06_unless_they_name_another_method": ["This Ca_Ga–P_N(+1) lies 0.25 eV above the lowest that was found at that charge, and so is metastable. The level between the two charges' lowest states is at 1.03 eV from the valence band's edge.", "In Ca_Ga–P_N(+1), P has left its site.", "At the other charge's structure Ca_Ga–P_N(+1) has a lower electronic state than the one whose values are given: by 0.30 eV in HSE06 (net spin 2 μB), 0.38 eV in DD-r²SCAN (net spin 2 μB), 0.45 eV in HISS (net spin 2 μB) and 0.23 eV in r²SCAN (net spin 2 μB).", "In HSE06 the curves leave out one or more points at or between the minima, from where the energy or slope breaks from their trend, so barriers beyond that are less sure.", "In HSE06, DD-r²SCAN, HISS and r²SCAN a curve has a hump between the minima, so the straight line is a poor path, and its barriers, phonon energies and cross-sections may be far off.", "In r²SCAN the relaxation energy of Ca_Ga–P_N(+1) is from a calculated point that the curves leave out, where the carrier has partly spread. The extended curve passes above it, at 0.67 eV, since the spreading lowers that point and the extension can overshoot, so the hole's barrier is rough."]}, "run_times": ["HSE06 relaxation and search for lower electronic states in our DFT code, 4 runs (156 atoms): 22 to 30 s each on one H100.", "HSE06 in our DFT code: both charges' relaxations, the points of both curves, and the searches for lower electronic states (156 atoms): 234 s on one H100.", "HSE06 relaxation of the perfect supercell, and band edges in the primitive cell, in our DFT code (156 atoms): 19 s on one H200.", "HSE06 electron–phonon couplings with the band edges in our DFT code (156 atoms): 51 s on one H100.", "DD-r²SCAN in our DFT code: both charges' relaxations, the points of both curves, and the searches for lower electronic states (156 atoms): 301 s on one H100.", "DD-r²SCAN relaxation of the perfect supercell, and band edges in the primitive cell, in our DFT code (156 atoms): 17 s on one H200.", "HISS in our DFT code: both charges' relaxations, the points of both curves, and the searches for lower electronic states (156 atoms): 341 s on one H100.", "HISS relaxation of the perfect supercell, and band edges in the primitive cell, in our DFT code (156 atoms): 28 s on one H200.", "r²SCAN in our DFT code: both charges' relaxations, the points of both curves, and the searches for lower electronic states (156 atoms): 1,120 s on 32 vCPUs (AMD EPYC 9755).", "r²SCAN relaxation of the perfect supercell, and band edges in the primitive cell, in our DFT code (156 atoms): 12 s on one H200."]}